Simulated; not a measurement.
{"formula": "Rb3CaCe2Se6", "space_group": "C2/m", "property": "orbital make-up of the electronic states", "method": {"name": "r²SCAN+rVV10, with Löwdin's projections of the states", "program": "our DFT code", "known_error": "In our tests on 61 crystals, our DFT code and VASP agreed within 0.05 eV on a centre and 1 point on a share nine times in ten, but another choice of orbitals often changes a share by 10 to 60% of itself, and typically moves a centre by 0.1 eV, or by 0.3 for an early metal's d and 0.7 for a metal's p."}, "notes": ["Our DFT code projects the states on free atoms' orbitals, made orthogonal by Löwdin's method, and our own script averages over energy, so counts and shares are approximate.", "A shell's centre is the mean energy of the middle 80% of its filled states, over all its element's atoms, and its marks are the means around their 10% and 90% points. Its count includes its share of the bonds, so a formally empty shell has one too.", "Energies are from the Fermi level, and states are counted down to −12 eV, or −17 for Rb 4p, Ce 5d and Se 4p. A shell may have gaps between its marks, so its centre is a mean and needn't be a level. Weight in a distant band can pull a mark far out, and the centre too.", "Densities of states are of both spins, and are converged to about 5%, except beside narrow peaks and in dips. Those at the Fermi level are averaged over about 0.1 eV, so beside a steep edge they take in its tail.", "The empty d shell of Rb isn't projected on, though those of Ca, Sr and Ba are. So the other atoms' figures take in part of that weight, and can read up to about a fifth higher than they would beside one of those three.", "Most metals' empty p shells aren't projected on, so their neighbours' counts and shares take in part of that weight.", "The empty d shell of Ca is projected on for the shares, and not for the counts.", "The d shells of Ca and Ce are wide enough to take in part of the neighbours' states, so their weight in the filled states and at the Fermi level can be too high.", "These states are calculated without spin–orbit coupling, which would split Ce 4f, Rb 4p and Se 4p.", "The remaining notes are on the crystal's structure and ground state.", "r²SCAN leaves the 4f electron of trivalent Ce at the Fermi level, which can make an insulator a metal. A partly filled 4f shell has several states in r²SCAN, and a calculation can end in one that is up to 0.1 eV per atom above the lowest.", "r²SCAN+rVV10 can give a metal moments that are too large, or that the real one lacks, and can choose the wrong order."], "caution": "The crystal's structure or ground state is in some doubt; see the notes after the results.", "values": {"filled_shells": {"Rb 4p": {"electrons_per_atom": 6.0, "centre_eV": -11.03, "lower_mark_eV": -11.5, "upper_mark_eV": -10.8}, "Ce 5d": {"electrons_per_atom": 2.0, "centre_eV": null, "lower_mark_eV": null, "upper_mark_eV": -1.8}, "Ce 4f": {"electrons_per_atom": 1.1, "centre_eV": -0.7, "lower_mark_eV": -1.8, "upper_mark_eV": 0.0}, "Se 4p": {"electrons_per_atom": 4.9, "centre_eV": -1.97, "lower_mark_eV": -2.9, "upper_mark_eV": -1.2}}, "states_at_the_fermi_level_per_eV_per_atom": 0.91, "mean_states_per_eV_per_atom_in_ranges_from_the_fermi_level": {"−1.5 to 0 eV": 0.58, "−0.3 to 0 eV": 0.28, "0 to 0.3 eV": 0.28, "0 to 1.5 eV": 1.37}, "shares_at_the_fermi_level_percent": {"Ce 4f": 100}, "states_at_the_fermi_level_per_eV_per_atom_of_its_element": {"Ca 3d": 0.005, "Ce 5d": 0.003, "Ce 4f": 5.44, "Se 4p": 0.003}}, "structure": {"cell": {"a": 7.48, "b": 12.963, "c": 8.244, "beta": 107.63}, "sites": [["Rb", "2a", 0, 0, 0], ["Rb", "4g", 0, 0.3367, 0], ["Ca", "2d", 0, 0.5, 0.5], ["Ce", "4h", 0, 0.167, 0.5], ["Se", "4i", 0.2258, 0, 0.6987], ["Se", "8j", 0.2371, 0.3293, 0.7]], "relaxed_in": "r²SCAN+rVV10", "starting_structure": "a calculated one from the Alexandria database"}, "ground_state": {"method": "r²SCAN+rVV10", "program": "our DFT code", "energy_above_hull_meV_per_atom": 0, "magnetic_order": "antiferromagnetic", "kind_of_order_is_decided_in_this_method": false}, "notes_on_the_results": {"notes": ["Part of Ce 5d lies far down, among the s bands, which pull its lower mark down to −11.4 eV, and can pull its centre too, which comes out at −3.23 eV, so neither is given as a value.", "Within 1.5 eV of the Fermi level the density of states, per eV and atom and averaged over about 0.1 eV, is highest (4.57) at +1.20 eV. It stays above half of that from +1.07 to +1.38 eV. Unaveraged, it is under 0.002, as in a gap or a very light band, from about −0.93 to −0.03 eV.", "The remaining notes are on the crystal's structure and ground state.", "The magnetic order is undecided, since the states that were compared may fill their orbitals differently.", "The ground state's Fermi level lies less than 0.1 eV above a gap of about 0.9 eV, with 2 electrons between them for every 24 atoms, and less than 0.1 eV below a gap of about 0.6 eV, with 2 holes between them for every 24 atoms."]}, "run_times": {"this_property": ["Our DFT code, r²SCAN+rVV10 single point with density of states, 2 runs (24 atoms, 75 k-points, 405-point k-mesh for the density of states, spin-polarised): 3.2 to 7.6 min each on 16 vCPUs.", "Of these, the runs added for the analysis of the shells (methods run: r²SCAN+rVV10) used 51 vCPU-minutes.", "Of these, the runs added for the analysis of the Fermi level (methods run: r²SCAN+rVV10) used 2.0 vCPU-hours.", "A calculation may also rest on runs that weren't added for it."]}}